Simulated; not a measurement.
{"series": "Binding of L, with a charge of −4, to give Al(III) with 1 × L, at a net charge of −1", "what_changes": "the ligand L", "about": "These values are gathered from the members' own records, and the series may have further members that aren't given here. A pair of members is compared in the methods that have both. The methods disagree on it if two put it in opposite orders, each by more than any stated margin, and it's otherwise too close to tell if one is within that margin. Signs are counted likewise. A percentage is null where the mean size is within the margin. Agreement between methods doesn't show that they're right.", "quantities": [{"quantity": "log₁₀ K of binding, with 12 outer waters", "methods_and_checks": ["Single points in def2-TZVPD and SMD water, with any CCSD(T) in a local approximation (DLPNO) and near its basis limit, on B3LYP-D4's structures and vibrations of the lowest forms that a learned potential proposed, at 25 °C. Any CCSD(T) has ωB97M-V's outer waters. All methods share their arrangements, which scatter by about 6 kJ/mol a solute, so small differences between members may be chance. Against 553 binding constants that were measured, or follow from measured constants, ωB97M-V's values with 12 outer waters were 2.5 powers of ten off on average (50% of their mean size), with a mean error of +1.8. The other methods' average misses were: PBE0-D3(BJ) 3.3, r²SCAN-D4 2.9, CCSD(T) 2.5 (on 131). Between like-charged cases that differ only in the ion or the ligand, the 2741 changes were off by 67% of their measured mean size, and 92% of the 1754 of a power of ten or more had the right sign. Within one oxidation state, the 2708 changes were off by 67% of their measured mean size, and 92% of the 1736 of a power of ten or more had the right sign. The check of ωB97M-V, whose marks were 2 powers of ten, 50% and 85%, was missed."], "members": [{"member": "1-hydroxyethane-1,1-diphosphonate, as C₂H₄O₇P₂⁴⁻", "note": "[Al(H₂O)₆]³⁺ + C₂H₄O₇P₂⁴⁻ ⇌ [Al(C₂H₄O₇P₂)(H₂O)₄]⁻ + 2 H₂O.", "ωB97M-V": 21.2, "PBE0-D3(BJ)": 23.5, "r²SCAN-D4": 21.5}, {"member": "ethylenediaminetetraacetate, as C₁₀H₁₂N₂O₈⁴⁻", "note": "[Al(H₂O)₆]³⁺ + C₁₀H₁₂N₂O₈⁴⁻ ⇌ [Al(C₁₀H₁₂N₂O₈)]⁻ + 6 H₂O.", "ωB97M-V": 32.7, "PBE0-D3(BJ)": 36.0, "r²SCAN-D4": 31.8}, {"member": "pyrophosphate, as P₂O₇⁴⁻", "note": "[Al(H₂O)₆]³⁺ + P₂O₇⁴⁻ ⇌ [Al(HP₂O₇)(OH)(H₂O)₃]⁻ + 2 H₂O.", "ωB97M-V": 15.0, "PBE0-D3(BJ)": 17.0, "r²SCAN-D4": 15.3}], "agreement": {"margin": 0.5, "all methods": {"on_each_member's_sign": {"agree": 3, "disagree": 0}, "on_each_pair's_order": {"agree": 3, "disagree": 0}}, "PBE0-D3(BJ) against ωB97M-V": {"on_each_member's_sign": {"agree": 3, "disagree": 0}, "on_each_pair's_order": {"agree": 3, "disagree": 0}, "mean_difference": 2.53, "mean_absolute_difference_as_percent_of_the_mean_size": 11.0, "mean_absolute_difference_in_changes_between_members_as_percent_of_their_mean_size": 7.3}, "r²SCAN-D4 against ωB97M-V": {"on_each_member's_sign": {"agree": 3, "disagree": 0}, "on_each_pair's_order": {"agree": 3, "disagree": 0}, "mean_difference": -0.1, "mean_absolute_difference_as_percent_of_the_mean_size": 2.2, "mean_absolute_difference_in_changes_between_members_as_percent_of_their_mean_size": 6.8}}}, {"quantity": "log₁₀ K of binding, with no outer waters", "methods_and_checks": ["Single points in def2-TZVPD and SMD water, with any CCSD(T) in a local approximation (DLPNO) and near its basis limit, on B3LYP-D4's structures and vibrations of the lowest forms that a learned potential proposed, at 25 °C. Each species' form was chosen by ωB97M-V, allowing for outer waters, and so needn't be its lowest without them, or in another method. Against 553 binding constants that were measured, or follow from measured constants, ωB97M-V's values with no outer waters were 9.3 powers of ten off on average (185% of their mean size), with a mean error of +9.3. The other methods' average misses were: PBE0-D3(BJ) 10.0, r²SCAN-D4 10.1, LC-ωPBE-D3(BJ) 10.4, CCSD(T) 9.1 (on 188). Between like-charged cases that differ only in the ion or the ligand, the 2741 changes were off by 121% of their measured mean size, and 93% of the 1754 of a power of ten or more had the right sign. Within one oxidation state, the 2708 changes were off by 120% of their measured mean size, and 93% of the 1736 of a power of ten or more had the right sign. The check of ωB97M-V, whose marks were 2 powers of ten, 50% and 85%, was missed."], "members": [{"member": "1-hydroxyethane-1,1-diphosphonate, as C₂H₄O₇P₂⁴⁻", "note": "[Al(H₂O)₆]³⁺ + C₂H₄O₇P₂⁴⁻ ⇌ [Al(C₂H₅O₇P₂)(OH)(H₂O)₃]⁻ + 2 H₂O.", "ωB97M-V": 49.0, "PBE0-D3(BJ)": 51.5, "r²SCAN-D4": 50.2, "LC-ωPBE-D3(BJ)": 50.7}, {"member": "ethylenediaminetetraacetate, as C₁₀H₁₂N₂O₈⁴⁻", "note": "[Al(H₂O)₆]³⁺ + C₁₀H₁₂N₂O₈⁴⁻ ⇌ [Al(C₁₀H₁₂N₂O₈)]⁻ + 6 H₂O.", "ωB97M-V": 66.4, "PBE0-D3(BJ)": 67.2, "r²SCAN-D4": 63.7, "LC-ωPBE-D3(BJ)": 71.0}, {"member": "pyrophosphate, as P₂O₇⁴⁻", "note": "[Al(H₂O)₆]³⁺ + P₂O₇⁴⁻ ⇌ [Al(HP₂O₇)(OH)(H₂O)₃]⁻ + 2 H₂O.", "ωB97M-V": 46.2, "PBE0-D3(BJ)": 48.0, "r²SCAN-D4": 47.4, "LC-ωPBE-D3(BJ)": 47.2}], "agreement": {"margin": 0.5, "all methods": {"on_each_member's_sign": {"agree": 3, "disagree": 0}, "on_each_pair's_order": {"agree": 3, "disagree": 0}}, "PBE0-D3(BJ) against ωB97M-V": {"on_each_member's_sign": {"agree": 3, "disagree": 0}, "on_each_pair's_order": {"agree": 3, "disagree": 0}, "mean_difference": 1.7, "mean_absolute_difference_as_percent_of_the_mean_size": 3.2, "mean_absolute_difference_in_changes_between_members_as_percent_of_their_mean_size": 8.4}, "r²SCAN-D4 against ωB97M-V": {"on_each_member's_sign": {"agree": 3, "disagree": 0}, "on_each_pair's_order": {"agree": 3, "disagree": 0}, "mean_difference": -0.1, "mean_absolute_difference_as_percent_of_the_mean_size": 3.2, "mean_absolute_difference_in_changes_between_members_as_percent_of_their_mean_size": 19.3}, "LC-ωPBE-D3(BJ) against ωB97M-V": {"on_each_member's_sign": {"agree": 3, "disagree": 0}, "on_each_pair's_order": {"agree": 3, "disagree": 0}, "mean_difference": 2.43, "mean_absolute_difference_as_percent_of_the_mean_size": 4.5, "mean_absolute_difference_in_changes_between_members_as_percent_of_their_mean_size": 17.8}}}, {"quantity": "the product's shortest bond from the centre to that ligand, in Å", "methods_and_checks": ["B3LYP-D4 in C-PCM water, with no outer waters. Each species' form was chosen by ωB97M-V, allowing for outer waters, and so needn't be its lowest without them, or in another method."], "members": [{"member": "1-hydroxyethane-1,1-diphosphonate, as C₂H₄O₇P₂⁴⁻", "note": "In [Al(C₂H₅O₇P₂)(OH)(H₂O)₃]⁻.", "B3LYP-D4": 1.854}, {"member": "ethylenediaminetetraacetate, as C₁₀H₁₂N₂O₈⁴⁻", "note": "In [Al(C₁₀H₁₂N₂O₈)]⁻.", "B3LYP-D4": 1.865}, {"member": "pyrophosphate, as P₂O₇⁴⁻", "note": "In [Al(HP₂O₇)(OH)(H₂O)₃]⁻.", "B3LYP-D4": 1.853}]}]}